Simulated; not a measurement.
{"formula": "Ca3Fe4Si4", "space_group": "I-43m", "property": "relaxed structure and formation energy", "method": {"name": "r²SCAN", "program": "dft", "known_error": "On magnetic metals in our tests, it missed measured formation enthalpies by 0.08 eV per atom and volumes by 2% on average. Its competing phases and elements may have used any of our builds. Put on one zero, their energies agreed within 0.13 meV per atom in nine of ten, but about one magnetic run in fifty ended in another state."}, "notes": ["A learned potential took the relaxation's first steps, and DFT finished it. No distortion of lower symmetry was looked for, except any that an order of spins or orbitals brings, so the crystal may be unstable against one.", "The hull is built from a list of measured and predicted phases of these elements, in the same method. Most of those were relaxed by a learned potential and then loosely by DFT, which in a few left the potential's cell as it was.", "In our tests the cohesive energies of 22 transition metals missed by 0.4 eV per atom on average, and a compound carries its elements' errors in proportion.", "The states at the Fermi level are averaged over about 0.1 eV.", "The formation energy is relative to fcc Ca, ferromagnetic bcc Fe and diamond Si.", "Our list of phases has no other structure of this formula, so none was compared.", "r²SCAN puts the magnetic metals Cr, Fe and Co too low in energy beside many of their compounds, so one that has been made can seem unstable, most of all where that element is among its competing phases. In our tests, the formation energies of CoSb, Co₂P, Zr₂Co, HfCo₂, FeGe, FeSi and Cr₃Si lay about 0.1 to 0.2 eV per atom above measured ones, but those of Pt's alloys with Cr or Fe (CrPt₃, FePt, FePt₃ and Fe₃Pt) lay about as far below.", "r²SCAN can give a metal moments that are too large, or that the real one lacks, and can choose the wrong order."], "values": {"formation_energy_eV_per_atom": -0.331, "energy_above_hull_meV_per_atom": 84, "cohesive_energy_eV_per_atom": 4.29, "band_gap_eV": 0.0, "states_at_fermi_level_per_eV_per_atom": 0.71, "unenhanced_sommerfeld_coefficient_mJ_per_K2_per_mol_of_atoms": 1.69, "density_g_per_cm3": 3.85, "volume_Å3_per_atom": 17.87, "magnetic_order": "antiferromagnetic", "kind_of_order_is_decided_in_this_method": true, "net_moment_μB_per_formula_unit": 0.0, "dimensions_of_bonding": 3, "is_polar": false, "nearest_neighbours_Å": {"Fe–Si": 2.33, "Ca–Si": 3.01}, "neighbours": {"Ca": "8 Si (4 at 3.01 and 4 at 3.47 Å), 4 Fe at 3.04 Å and 4 Ca at 3.66 Å", "Fe": "4 Si (1 at 2.33 and 3 at 2.43 Å), 3 Fe at 2.53 Å and 3 Ca at 3.04 Å", "Si": "4 Fe (1 at 2.33 and 3 at 2.43 Å) and 6 Ca (3 at 3.01 and 3 at 3.47 Å)"}, "shortest_distances_of_other_pairs_Å": {"Si–Si": 3.84}, "lowest_mixture_of_other_formulas": [{"formula": "CaSi", "space_group": "Cmcm", "share_of_atoms": 0.545, "formation_energy_eV_per_atom": -0.609, "structure_is_from": "the Materials Project"}, {"formula": "Fe3Si", "space_group": "Pm-3n", "share_of_atoms": 0.26, "formation_energy_eV_per_atom": -0.217, "structure_is_from": "our own calculations"}, {"formula": "Fe13Si2", "space_group": "C2/m", "share_of_atoms": 0.195, "formation_energy_eV_per_atom": -0.133, "structure_is_by_analogy": true}], "energy_above_that_mixture_meV_per_atom": 84}, "structure": {"cell": {"a": 7.326}, "sites": [["Ca", "6b", 0, 0.5, 0.5], ["Fe", "8c", 0.122, 0.122, 0.122], ["Si", "8c", 0.3058, 0.3058, 0.3058]], "relaxed_in": "r²SCAN", "before_relaxation": {"source": "a calculated one from the Alexandria database", "space_group": "I-43m", "cell": {"a": 7.173}, "sites": [["Ca", "6b", 0, 0.5, 0.5], ["Fe", "8c", 0.1266, 0.1266, 0.1266], ["Si", "8c", 0.3115, 0.3115, 0.3115]]}}, "notes_on_the_results": {"notes": ["The Fe₃Si in the mixture lies 15 meV per atom below a measured form, which is in space group Fm-3m (COD 9015475).", "The relaxed crystal is itself among the listed phases, one from Alexandria."]}, "run_times": {"relaxation_and_ground_state": ["The learned potential PET-OMat, first guess at the structure, which DFT may not use (11 atoms): 12 s on 4 vCPUs (Intel Xeon).", "r²SCAN single point, 10 runs: from 12 s (11 atoms, 4×4×4 k-mesh, spin-polarised) to 32 s (11 atoms, 8×8×8 k-mesh, spin-polarised) on 4 vCPUs (AMD EPYC), summing to 3.3 min.", "r²SCAN single point, 10 runs (spin-polarised): from 10 s (11 atoms, 6×6×6 k-mesh, light settings) to 23 s (11 atoms, 8×8×8 k-mesh) on 16 vCPUs (AMD EPYC), summing to 2.5 min.", "r²SCAN relaxation, 5 runs (spin-polarised): from 13 s (11 atoms, 6×6×6 k-mesh, 5 steps) to 26 s (11 atoms, 6×6×6 k-mesh, 7 steps) on 16 vCPUs (AMD EPYC), summing to 90 s.", "r²SCAN single point with band energies (22 atoms, 256 k-points, bands at 51 k-points, spin-polarised): 39 s on 16 vCPUs (AMD EPYC).", "Together these used 89 vCPU-minutes."]}}